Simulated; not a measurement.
{"formula": "GaAl3O6", "space_group": "R-3", "property": "surface energy and band edges", "of": {"face": "(1 0 -1 1)", "termination": "AlO, with O at 0.19 Å and AlO at 0.43 Å beneath it as cut"}, "method": {"name": "r²SCAN on a slab, with HSE06 for the band edges that are marked so", "program": "dft", "known_error": "In our tests on ten faces, ionisation energies were on average 0.4 eV off in HSE06 and 0.8 in r²SCAN, and up to 1.1 and 1.7 too low (MgO), and seven faces' affinities 0.3 and 0.4 eV off on average, and up to 0.9 and 1.2; the surface energy is untested."}, "notes": ["The band edges are the crystal's own, and leave out the face's states in the gap.", "The cut breaks 23.5 Al–O (1.86 to 2.00 Å) bonds per nm², for the two new faces together.", "The slab is bare and stoichiometric. A learned potential (PET-OMat) chose its cut and starting positions, from which r²SCAN relaxed it, with its middle held. A reconstruction may have been missed.", "The remaining notes are on the crystal's structure and ground state.", "The gap in r²SCAN is typically 20 to 30% too narrow, by our tests."], "values": {"surface_energy_J_per_m2": 2.1, "ionisation_energy_eV": 7.38, "electron_affinity_eV": 1.56, "ionisation_energy_hse06_eV": 8.14, "electron_affinity_hse06_eV": 1.25, "gap_at_face_eV": 4.23, "filled_surface_states_above_valence_top_eV": 0.38, "empty_surface_states_below_conduction_bottom_eV": 1.22, "tensile_surface_stress_averaged_over_directions_N_per_m": -0.4, "outer_atoms_move_out_from_slab_middle_A": {"Al": -0.39, "O": -0.08}}, "structure": {"cell": {"a": 4.816, "c": 26.233}, "sites": [["Ga", "6c", 0, 0, 0.0722], ["Al", "6c", 0, 0, 0.1751], ["Al", "6c", 0, 0, 0.3246], ["Al", "6c", 0, 0, 0.4272], ["O", "18f", 0.0011, 0.3114, 0.1259], ["O", "18f", 0.0115, 0.7051, 0.3746]], "relaxed_in": "r²SCAN", "starting_structure": "an ordered model of a disordered alloy, made by putting other elements into a structure from the Materials Project or the Crystallography Open Database and relaxing it with the learned potential PET-OMat", "slab": {"atoms": 100, "thickness_A": 20.6, "surface_cell": {"a": 4.82, "b": 9.18, "gamma": 105.2}}}, "ground_state": {"method": "r²SCAN", "program": "dft", "energy_above_hull_meV_per_atom": 13, "magnetic_order": "none"}, "notes_on_the_results": {"notes": ["Another cut of this face gives 2.14 J/m²."]}, "run_times": {"this_property": ["The learned potential PET-OMat, first guess at the structure, which DFT may not use (20 atoms): 9 s on 4 vCPUs (AMD EPYC).", "The learned potential PET-OMat, screening and relaxations of candidate slabs, 4 runs: from 84 s (at most 128 atoms, 1 face) to 6.2 min (at most 128 atoms, 12 faces) on 16 vCPUs (Intel Xeon), summing to 13 min.", "r²SCAN single point, 11 runs (cell with vacuum): from 7 s (60 atoms, 6 k-points) to 31 s (100 atoms, 15 k-points) on 16 vCPUs (AMD EPYC), summing to 2.7 min.", "r²SCAN single point, 5 runs: from 10 s (20 atoms, 70 k-points) to 21 s (40 atoms, 25 k-points, cell with vacuum) on 4 vCPUs (AMD EPYC), summing to 69 s.", "r²SCAN relaxation in a fixed cell, 8 runs (cell with vacuum): from 11 s (40 atoms, 16 k-points, 5 steps) to 32 s (100 atoms, 8 k-points, 5 steps) on 16 vCPUs (AMD EPYC), summing to 3.0 min.", "r²SCAN single point with band energies, 4 runs (cell with vacuum): from 21 s (60 atoms, 25 k-points, bands at 14 k-points) to 69 s (100 atoms, 10 k-points, bands at 22 k-points) on 16 vCPUs (AMD EPYC), summing to 3.4 min.", "r²SCAN single point with band energies, 2 runs (20 atoms, bands at 1 k-point): 5 s (49 k-points) and 6 s (32 k-points) on 4 vCPUs (AMD EPYC).", "HSE06 single point with band energies (20 atoms, 32 k-points, bands at 1 k-point): 14 s on 16 vCPUs (AMD EPYC).", "HSE06 single point, 4 runs (cell with vacuum): from 76 s (40 atoms, 9 k-points) to 6.9 min (60 atoms, 6 k-points) on 16 vCPUs (AMD EPYC), summing to 21 min.", "Together these used 12 vCPU-hours.", "These runs were for 4 cuts of its faces together."]}}